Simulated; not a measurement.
{"formula": "ScZrGa2", "space_group": "Amm2", "property": "Bader charges", "method": {"name": "r²SCAN, with Bader's analysis of the density", "program": "our DFT code", "known_error": "In our tests on over 100 crystals, our DFT code's and VASP's mean charges of an element differed by 0.01 e in the median, and by about 0.3 e at most, in perchlorates, where our DFT code's match a calculation with all the electrons."}, "notes": ["A Bader charge is not an oxidation state: in a salt it's usually smaller, and in an alloy it also counts how the atoms share the space.", "Our own script averages the atoms' charges, and gives any maximum of the density on a bond between two like atoms of a non-metal or metalloid to those atoms.", "Electrons between the atoms, as in an electride, count as an atom's unless the density has a maximum there."], "values": {"mean_charges_e": {"Sc": 1.51, "Zr": 1.33, "Ga": -1.42}, "mean_basin_volumes_Å3": {"Sc": 12.2, "Zr": 17.2, "Ga": 24.3}}, "structure": {"cell": {"a": 3.813, "b": 4.021, "c": 10.187}, "sites": [["Sc", "2a", 0, 0, 0], ["Zr", "2b", 0.5, 0, 0.2792], ["Ga", "2a", 0, 0, 0.7238], ["Ga", "2b", 0.5, 0, 0.5594]], "relaxed_in": "r²SCAN", "starting_structure": "a calculated one from the Alexandria database"}, "ground_state": {"method": "r²SCAN", "program": "our DFT code", "energy_above_hull_meV_per_atom": 19, "magnetic_order": "none"}, "run_times": {"this_property": ["Our DFT code, r²SCAN single point with Bader charges (4 atoms, 2,646 k-points): 48 s on 4 vCPUs (AMD EPYC)."]}}